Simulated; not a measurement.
{"formula": "ZrSeI", "space_group": "Pmmn", "property": "relaxed structure and formation energy", "method": {"name": "r²SCAN+rVV10", "program": "dft", "known_error": "On layered crystals in our tests, it missed measured formation enthalpies by 0.08 eV per atom and volumes by 1.9% on average. Its competing phases and elements may have used any of our builds. Put on one zero, their energies agreed within 0.13 meV per atom in nine of ten, but about one magnetic run in fifty ended in another state."}, "notes": ["A learned potential took the relaxation's first steps, and DFT finished it. No distortion of lower symmetry was looked for, except any that an order of spins or orbitals brings, so the crystal may be unstable against one.", "The values with spin–orbit coupling rest on a further run, with no atom moved. All the others leave it out.", "The hull is built from a list of measured and predicted phases of these elements, in the same method. Most of those were relaxed by a learned potential and then loosely by DFT, which in a few left the potential's cell as it was.", "In our tests the cohesive energies of 22 transition metals missed by 0.4 eV per atom on average, and a compound carries its elements' errors in proportion.", "The states at the Fermi level are averaged over about 0.1 eV.", "Our list of phases has no other structure of this formula, so none was compared."], "structure": {"origin_choice": 2, "cell": {"a": 3.898, "b": 5.288, "c": 8.425}, "sites": [["Zr", "2a", 0.25, 0.25, 0.0949], ["Se", "2b", 0.25, 0.75, 0.1298], ["I", "2b", 0.25, 0.75, 0.6427]], "relaxed_in": "r²SCAN+rVV10", "before_relaxation": {"source": "a calculated one from the Alexandria database", "space_group": "Pmmn", "origin_choice": 2, "cell": {"a": 3.897, "b": 5.32, "c": 9.175}, "sites": [["Zr", "2a", 0.25, 0.25, 0.0886], ["Se", "2b", 0.25, 0.75, 0.1216], ["I", "2b", 0.25, 0.75, 0.6675]]}}, "values": {"formation_energy_eV_per_atom": -1.378, "energy_above_hull_meV_per_atom": 7, "cohesive_energy_eV_per_atom": 4.76, "band_gap_eV": 0.0, "states_at_fermi_level_per_eV_per_atom": 0.38, "unenhanced_sommerfeld_coefficient_mJ_per_K2_per_mol_of_atoms": 0.91, "density_g_per_cm3": 5.68, "volume_Å3_per_atom": 28.94, "magnetic_order": "none", "formation_energy_with_spin_orbit_eV_per_atom": -1.37, "band_gap_with_spin_orbit_eV": 0.0, "states_at_fermi_level_with_spin_orbit_per_eV_per_atom": 0.38, "dimensions_of_bonding": 2, "is_polar": false, "nearest_neighbours_Å": {"Zr–Se": 2.66, "Zr–I": 2.95}, "neighbours": {"Zr": "4 Se (2 at 2.66 and 2 at 2.72 Å) and 2 I at 2.95 Å [ZrSe₄I₂ octahedron, angles 83 to 94°]", "Se": "4 Zr (2 at 2.66 and 2 at 2.72 Å)", "I": "2 Zr at 2.95 Å (83° apart)"}, "shortest_distances_of_other_pairs_Å": {"Zr–Zr": 3.65}, "lowest_mixture_of_other_formulas": [{"formula": "Zr2Se3", "space_group": "Cc", "share_of_atoms": 0.556, "formation_energy_eV_per_atom": -1.602, "structure_is_by_analogy": true}, {"formula": "ZrI3", "space_group": "Pmmn", "share_of_atoms": 0.444, "formation_energy_eV_per_atom": -1.113, "structure_is_from": "the Materials Project"}], "energy_above_that_mixture_meV_per_atom": 7}, "notes_on_the_results": {"notes": ["Through its 4 Se and 2 I, Zr shares edges with 6 Zr, and corners with 2 Zr (Zr–Se–Zr 167°).", "The strongest bonds, judged by their lengths, form layers, and the shortest contact between those is I–I at 4.07 Å.", "The formation energy is relative to ω-Zr (lower in r²SCAN+rVV10 than its usual form), trigonal Se and solid I₂.", "No lower state came from starting with parallel or opposed spins."]}, "run_times": {"relaxation_and_ground_state": ["The learned potential PET-MAD, first guess at the structure, which DFT may not use (6 atoms): 33 s on 4 vCPUs (AMD EPYC).", "r²SCAN+rVV10 single point, 9 runs (6 atoms): from 7 s (48 k-points, spin-polarised) to 34 s (180 k-points, spin-polarised, light settings) on 4 vCPUs, summing to 2.1 min.", "r²SCAN+rVV10 single point, 8 runs (12 atoms, spin-polarised, light settings): from 6 s (90 k-points) to 17 s (108 k-points) on 16 vCPUs, summing to 1.7 min.", "r²SCAN+rVV10 relaxation, 2 runs (6 atoms): 11 s (210 k-points, 7 steps) and 11 s (504 k-points, 5 steps) on 16 vCPUs (Intel Xeon).", "r²SCAN+rVV10 single point with band energies (6 atoms, 240 k-points, bands at 240 k-points): 5 s on 16 vCPUs (AMD EPYC).", "r²SCAN+rVV10 single point with density of states (6 atoms, 108 k-points, 864-point k-mesh for the density of states): 8 s on 16 vCPUs (Intel Xeon).", "r²SCAN+rVV10+SOC single point with density of states (6 atoms, 108 k-points, 864-point k-mesh for the density of states): 30 s on 16 vCPUs (Intel Xeon).", "Together these used 55 vCPU-minutes."]}}